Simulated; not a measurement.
{"series": "Responses to fields and strains: Wurtzites with 9 Si on cation sites and 3 cation vacancies, in a cell of 48 formula units, stress-free", "what_changes": "the host", "about": "These values are gathered from the members' own records, and the series may have further members that aren't given here. A pair of members is compared in the methods that have both. The methods disagree on it if two put it in opposite orders, each by more than any stated margin, and it's otherwise too close to tell if one is within that margin. Signs are counted likewise. A percentage is null where the mean size is within the margin. Agreement between methods doesn't show that they're right.", "quantities": [{"quantity": "the wurtzite phase's static permittivity along c", "methods_and_checks": [{"for": ["AlN", "Al0.75Sc0.25N", "Al0.67Sc0.33N"], "about": "DFT, for one domain at 0 K, from structures that the learned potential PET-MAD proposed. Each functional has its own relaxations. Against measurements, the static permittivity of stress-free cells in r²SCAN+rVV10 had errors of −35 to +15% (9 values) in AlN and its alloys."}, {"for": ["GaN"], "about": "DFT, for one domain at 0 K, from structures that the learned potential PET-MAD proposed. Each functional has its own relaxations. Against measurements, the static permittivity of stress-free cells in r²SCAN+rVV10 had errors of +0 to +1% (2 values) in GaN."}], "members": [{"member": "AlN", "r²SCAN+rVV10": 9.74, "r²SCAN": 9.76, "PBEsol": 10.49, "LDA": 10.26, "HSE06": 9.76}, {"member": "GaN", "r²SCAN+rVV10": 10.49, "r²SCAN": 10.56, "PBEsol": 11.12, "LDA": 10.71, "HSE06": 10.29}, {"member": "Al0.75Sc0.25N", "r²SCAN+rVV10": 16.29, "r²SCAN": 16.55, "PBEsol": 17.03, "LDA": 16.63, "HSE06": 16.06}, {"member": "Al0.67Sc0.33N", "r²SCAN+rVV10": 14.95, "r²SCAN": 14.94, "HSE06": 15.11}], "agreement": {"margin": 0.05, "all methods": {"on_each_member's_sign": {"agree": 4, "disagree": 0}, "on_each_pair's_order": {"agree": 6, "disagree": 0}}, "r²SCAN against r²SCAN+rVV10": {"on_each_member's_sign": {"agree": 4, "disagree": 0}, "on_each_pair's_order": {"agree": 6, "disagree": 0}, "mean_difference": 0.085, "mean_absolute_difference_as_percent_of_the_mean_size": 0.7, "mean_absolute_difference_in_changes_between_members_as_percent_of_their_mean_size": 3.6}, "HSE06 against r²SCAN+rVV10": {"on_each_member's_sign": {"agree": 4, "disagree": 0}, "on_each_pair's_order": {"agree": 6, "disagree": 0}, "mean_difference": -0.0625, "mean_absolute_difference_as_percent_of_the_mean_size": 1.2, "mean_absolute_difference_in_changes_between_members_as_percent_of_their_mean_size": 5.8}, "PBEsol against r²SCAN+rVV10": {"on_each_member's_sign": {"agree": 3, "disagree": 0}, "on_each_pair's_order": {"agree": 3, "disagree": 0}, "mean_difference": 0.707, "mean_absolute_difference_as_percent_of_the_mean_size": 5.8, "mean_absolute_difference_in_changes_between_members_as_percent_of_their_mean_size": 1.8}, "LDA against r²SCAN+rVV10": {"on_each_member's_sign": {"agree": 3, "disagree": 0}, "on_each_pair's_order": {"agree": 3, "disagree": 0}, "mean_difference": 0.36, "mean_absolute_difference_as_percent_of_the_mean_size": 3.0, "mean_absolute_difference_in_changes_between_members_as_percent_of_their_mean_size": 4.6}}}, {"quantity": "the wurtzite phase's e33, in C/m²", "methods_and_checks": [{"for": ["AlN", "Al0.75Sc0.25N", "Al0.67Sc0.33N"], "about": "DFT, for one domain at 0 K, from structures that the learned potential PET-MAD proposed. Each functional has its own relaxations. Against measurements, the constants e of stress-free cells in r²SCAN+rVV10 had errors of −13 to +24% (14 values) in AlN and its alloys."}, {"for": ["GaN"], "about": "DFT, for one domain at 0 K, from structures that the learned potential PET-MAD proposed. Each functional has its own relaxations. This quantity wasn't checked against measurements in GaN."}], "members": [{"member": "AlN", "r²SCAN+rVV10": 1.51, "r²SCAN": 1.46, "PBEsol": 1.6, "LDA": 1.66, "HSE06": 1.53}, {"member": "GaN", "r²SCAN+rVV10": 0.83, "r²SCAN": 0.76, "PBEsol": 0.8, "LDA": 0.86, "HSE06": 0.79}, {"member": "Al0.75Sc0.25N", "r²SCAN+rVV10": 2.73, "r²SCAN": 2.67, "PBEsol": 2.95, "LDA": 3.06, "HSE06": 2.74}, {"member": "Al0.67Sc0.33N", "r²SCAN+rVV10": 2.58, "r²SCAN": 2.48, "HSE06": 2.64}], "agreement": {"margin": 0.015, "all methods": {"on_each_member's_sign": {"agree": 4, "disagree": 0}, "on_each_pair's_order": {"agree": 6, "disagree": 0}}, "r²SCAN against r²SCAN+rVV10": {"on_each_member's_sign": {"agree": 4, "disagree": 0}, "on_each_pair's_order": {"agree": 6, "disagree": 0}, "mean_difference": -0.07, "mean_absolute_difference_as_percent_of_the_mean_size": 3.7, "mean_absolute_difference_in_changes_between_members_as_percent_of_their_mean_size": 2.4}, "HSE06 against r²SCAN+rVV10": {"on_each_member's_sign": {"agree": 4, "disagree": 0}, "on_each_pair's_order": {"agree": 6, "disagree": 0}, "mean_difference": 0.0125, "mean_absolute_difference_as_percent_of_the_mean_size": 1.7, "mean_absolute_difference_in_changes_between_members_as_percent_of_their_mean_size": 4.6}, "PBEsol against r²SCAN+rVV10": {"on_each_member's_sign": {"agree": 3, "disagree": 0}, "on_each_pair's_order": {"agree": 3, "disagree": 0}, "mean_difference": 0.0933, "mean_absolute_difference_as_percent_of_the_mean_size": 6.7, "mean_absolute_difference_in_changes_between_members_as_percent_of_their_mean_size": 13.2}, "LDA against r²SCAN+rVV10": {"on_each_member's_sign": {"agree": 3, "disagree": 0}, "on_each_pair's_order": {"agree": 3, "disagree": 0}, "mean_difference": 0.17, "mean_absolute_difference_as_percent_of_the_mean_size": 10.1, "mean_absolute_difference_in_changes_between_members_as_percent_of_their_mean_size": 15.8}}}, {"quantity": "the wurtzite phase's d33 with its plane clamped, in pm/V", "methods_and_checks": [{"for": ["AlN", "Al0.75Sc0.25N", "Al0.67Sc0.33N"], "about": "DFT, for one domain at 0 K, from structures that the learned potential PET-MAD proposed. Each functional has its own relaxations. Against measurements, the constants d of stress-free cells in r²SCAN+rVV10 had errors of −22 to +28% (9 values) in AlN and its alloys."}, {"for": ["GaN"], "about": "DFT, for one domain at 0 K, from structures that the learned potential PET-MAD proposed. Each functional has its own relaxations. This quantity wasn't checked against measurements in GaN."}], "members": [{"member": "AlN", "r²SCAN+rVV10": 4.3, "r²SCAN": 4.15, "PBEsol": 4.99, "LDA": 4.97, "HSE06": 4.38}, {"member": "GaN", "r²SCAN+rVV10": 2.2, "r²SCAN": 2.04, "PBEsol": 2.28, "LDA": 2.3, "HSE06": 2.12}, {"member": "Al0.75Sc0.25N", "r²SCAN+rVV10": 13.1, "r²SCAN": 12.91, "PBEsol": 16.11, "LDA": 16.08, "HSE06": 13.47}, {"member": "Al0.67Sc0.33N", "r²SCAN+rVV10": 13.25, "r²SCAN": 12.63, "HSE06": 13.85}], "agreement": {"margin": 0.05, "all methods": {"on_each_member's_sign": {"agree": 4, "disagree": 0}, "on_each_pair's_order": {"agree": 5, "disagree": 1}}, "r²SCAN against r²SCAN+rVV10": {"on_each_member's_sign": {"agree": 4, "disagree": 0}, "on_each_pair's_order": {"agree": 5, "disagree": 1}, "mean_difference": -0.28, "mean_absolute_difference_as_percent_of_the_mean_size": 3.4, "mean_absolute_difference_in_changes_between_members_as_percent_of_their_mean_size": 3.4}, "HSE06 against r²SCAN+rVV10": {"on_each_member's_sign": {"agree": 4, "disagree": 0}, "on_each_pair's_order": {"agree": 6, "disagree": 0}, "mean_difference": 0.243, "mean_absolute_difference_as_percent_of_the_mean_size": 3.4, "mean_absolute_difference_in_changes_between_members_as_percent_of_their_mean_size": 5.6}, "PBEsol against r²SCAN+rVV10": {"on_each_member's_sign": {"agree": 3, "disagree": 0}, "on_each_pair's_order": {"agree": 3, "disagree": 0}, "mean_difference": 1.26, "mean_absolute_difference_as_percent_of_the_mean_size": 19.3, "mean_absolute_difference_in_changes_between_members_as_percent_of_their_mean_size": 26.9}, "LDA against r²SCAN+rVV10": {"on_each_member's_sign": {"agree": 3, "disagree": 0}, "on_each_pair's_order": {"agree": 3, "disagree": 0}, "mean_difference": 1.25, "mean_absolute_difference_as_percent_of_the_mean_size": 19.1, "mean_absolute_difference_in_changes_between_members_as_percent_of_their_mean_size": 26.4}}}, {"quantity": "the wurtzite phase's thickness coupling kt², in %", "methods_and_checks": [{"for": ["AlN", "Al0.75Sc0.25N", "Al0.67Sc0.33N"], "about": "DFT, for one domain at 0 K, from structures that the learned potential PET-MAD proposed. Each functional has its own relaxations. Against measurements, the coupling of stress-free cells in r²SCAN+rVV10 had errors of −4 to +94% (7 values) in AlN and its alloys."}, {"for": ["GaN"], "about": "DFT, for one domain at 0 K, from structures that the learned potential PET-MAD proposed. Each functional has its own relaxations. This quantity wasn't checked against measurements in GaN."}], "members": [{"member": "AlN", "r²SCAN+rVV10": 7.0, "r²SCAN": 6.5, "PBEsol": 7.9, "LDA": 8.3, "HSE06": 7.2}, {"member": "GaN", "r²SCAN+rVV10": 1.9, "r²SCAN": 1.6, "PBEsol": 1.8, "LDA": 2.1, "HSE06": 1.8}, {"member": "Al0.75Sc0.25N", "r²SCAN+rVV10": 19.9, "r²SCAN": 19.0, "PBEsol": 24.0, "LDA": 25.0, "HSE06": 20.6}, {"member": "Al0.67Sc0.33N", "r²SCAN+rVV10": 20.5, "r²SCAN": 19.2, "HSE06": 21.4}], "agreement": {"margin": 0.15, "all methods": {"on_each_member's_sign": {"agree": 4, "disagree": 0}, "on_each_pair's_order": {"agree": 6, "disagree": 0}}, "r²SCAN against r²SCAN+rVV10": {"on_each_member's_sign": {"agree": 4, "disagree": 0}, "on_each_pair's_order": {"agree": 6, "disagree": 0}, "mean_difference": -0.75, "mean_absolute_difference_as_percent_of_the_mean_size": 6.1, "mean_absolute_difference_in_changes_between_members_as_percent_of_their_mean_size": 4.9}, "HSE06 against r²SCAN+rVV10": {"on_each_member's_sign": {"agree": 4, "disagree": 0}, "on_each_pair's_order": {"agree": 6, "disagree": 0}, "mean_difference": 0.425, "mean_absolute_difference_as_percent_of_the_mean_size": 3.9, "mean_absolute_difference_in_changes_between_members_as_percent_of_their_mean_size": 5.1}, "PBEsol against r²SCAN+rVV10": {"on_each_member's_sign": {"agree": 3, "disagree": 0}, "on_each_pair's_order": {"agree": 3, "disagree": 0}, "mean_difference": 1.63, "mean_absolute_difference_as_percent_of_the_mean_size": 17.7, "mean_absolute_difference_in_changes_between_members_as_percent_of_their_mean_size": 23.3}, "LDA against r²SCAN+rVV10": {"on_each_member's_sign": {"agree": 3, "disagree": 0}, "on_each_pair's_order": {"agree": 3, "disagree": 0}, "mean_difference": 2.2, "mean_absolute_difference_as_percent_of_the_mean_size": 22.9, "mean_absolute_difference_in_changes_between_members_as_percent_of_their_mean_size": 27.2}}}, {"quantity": "the wurtzite phase's C33, in GPa", "methods_and_checks": [{"for": ["AlN", "Al0.75Sc0.25N", "Al0.67Sc0.33N"], "about": "DFT, for one domain at 0 K, from structures that the learned potential PET-MAD proposed. Each functional has its own relaxations. Against measurements, the stiffness of stress-free cells in r²SCAN+rVV10 had errors of −16 to +14% (19 values) in AlN and its alloys."}, {"for": ["GaN"], "about": "DFT, for one domain at 0 K, from structures that the learned potential PET-MAD proposed. Each functional has its own relaxations. Against measurements, the stiffness of stress-free cells in r²SCAN+rVV10 had errors of −2 to +5% (5 values) in GaN."}], "members": [{"member": "AlN", "r²SCAN+rVV10": 352.0, "r²SCAN": 352.0, "PBEsol": 321.0, "LDA": 334.0, "HSE06": 348.0}, {"member": "GaN", "r²SCAN+rVV10": 375.0, "r²SCAN": 372.0, "PBEsol": 352.0, "LDA": 375.0, "HSE06": 373.0}, {"member": "Al0.75Sc0.25N", "r²SCAN+rVV10": 209.0, "r²SCAN": 206.0, "PBEsol": 183.0, "LDA": 190.0, "HSE06": 203.0}, {"member": "Al0.67Sc0.33N", "r²SCAN+rVV10": 195.0, "r²SCAN": 197.0, "HSE06": 190.0}], "agreement": {"margin": 1.5, "all methods": {"on_each_member's_sign": {"agree": 4, "disagree": 0}, "on_each_pair's_order": {"agree": 6, "disagree": 0}}, "r²SCAN against r²SCAN+rVV10": {"on_each_member's_sign": {"agree": 4, "disagree": 0}, "on_each_pair's_order": {"agree": 6, "disagree": 0}, "mean_difference": -1.0, "mean_absolute_difference_as_percent_of_the_mean_size": 0.7, "mean_absolute_difference_in_changes_between_members_as_percent_of_their_mean_size": 2.6}, "HSE06 against r²SCAN+rVV10": {"on_each_member's_sign": {"agree": 4, "disagree": 0}, "on_each_pair's_order": {"agree": 6, "disagree": 0}, "mean_difference": -4.25, "mean_absolute_difference_as_percent_of_the_mean_size": 1.5, "mean_absolute_difference_in_changes_between_members_as_percent_of_their_mean_size": 1.9}, "PBEsol against r²SCAN+rVV10": {"on_each_member's_sign": {"agree": 3, "disagree": 0}, "on_each_pair's_order": {"agree": 3, "disagree": 0}, "mean_difference": -26.7, "mean_absolute_difference_as_percent_of_the_mean_size": 8.5, "mean_absolute_difference_in_changes_between_members_as_percent_of_their_mean_size": 4.8}, "LDA against r²SCAN+rVV10": {"on_each_member's_sign": {"agree": 3, "disagree": 0}, "on_each_pair's_order": {"agree": 3, "disagree": 0}, "mean_difference": -12.3, "mean_absolute_difference_as_percent_of_the_mean_size": 4.0, "mean_absolute_difference_in_changes_between_members_as_percent_of_their_mean_size": 11.4}}}]}